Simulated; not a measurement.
{"series": "Ions by the loss of Cl from LaCl2X, in the gas", "what_changes": "the ligand X", "about": "These values are gathered from the members' own records, and the series may have further members that aren't given here. A pair of members is compared in the methods that have both. The methods disagree on it if two put it in opposite orders, each by more than any stated margin, and it's otherwise too close to tell if one is within that margin. Signs are counted likewise. A percentage is null where the mean size is within the margin. Agreement between methods doesn't show that they're right.", "quantities": [{"quantity": "the threshold at 0 K of dissociative attachment, with the electron on what is lost, in eV", "methods_and_checks": ["A threshold is the least energy that an electron has to bring for the parts at rest, with no barrier or resonance calculated, and a negative one means that the step gives out energy. Single points in PySCF, in a triple-zeta basis with diffuse functions (quadruple zeta for CCSD(T)), on ωB97X-D3(BJ) structures, with a shared spin–orbit shift and, unless the value is vertical, zero-point energy. A member may never have been made. Each ion has the lowest form that any start reached. Other isomers weren't searched for, and may lie lower. Thresholds of attachment aren't checked against measurements."], "members": [{"member": "e⁻ + LaHCl2 → LaHCl + Cl⁻ (X = H)", "ωB97M-V": 1.83, "PBE0-D3(BJ)": 1.73, "r²SCAN-D4": 1.71, "B2GP-PLYP-D3(BJ)": 1.78, "CCSD(T)": 1.77}, {"member": "e⁻ + LaMeCl2 → LaMeCl + Cl⁻ (X = Me)", "ωB97M-V": 1.8, "PBE0-D3(BJ)": 1.7, "r²SCAN-D4": 1.68, "B2GP-PLYP-D3(BJ)": 1.73, "CCSD(T)": 1.73}, {"member": "e⁻ + LaEtCl2 → LaEtCl + Cl⁻ (X = Et)", "note": "LaEtCl2 has 1 further La–C contact at a bonding distance (2.87 Å) and 1 further La–H contact at a bonding distance (2.43 Å). LaEtCl has 1 further La–C contact at a bonding distance (2.80 Å) and 1 further La–H contact at a bonding distance (2.66 Å).", "ωB97M-V": 1.89, "PBE0-D3(BJ)": 1.8, "r²SCAN-D4": 1.75, "B2GP-PLYP-D3(BJ)": 1.86, "CCSD(T)": 1.8}, {"member": "e⁻ + La(tBu)Cl2 → La(tBu)Cl + Cl⁻ (X = tBu, tert-butyl)", "note": "La(tBu)Cl2 has 2 further La–C contacts at a bonding distance (2.92, 2.93 Å) and 2 further La–H contacts at a bonding distance (2.64 Å). La(tBu)Cl has 2 further La–C contacts at a bonding distance (2.92 Å) and 2 further La–H contacts at a bonding distance (2.61 Å).", "ωB97M-V": 1.88, "PBE0-D3(BJ)": 1.79, "r²SCAN-D4": 1.77, "B2GP-PLYP-D3(BJ)": 1.87, "CCSD(T)": 1.8}, {"member": "e⁻ + La(vinyl)Cl2 → La(vinyl)Cl + Cl⁻ (X = vinyl, vinyl)", "note": "La(vinyl)Cl2 has 1 further La–C contact at a bonding distance (2.80 Å) and 1 further La–H contact at a bonding distance (2.48 Å). La(vinyl)Cl has 1 further La–C contact at a bonding distance (2.83 Å) and 1 further La–H contact at a bonding distance (2.54 Å).", "ωB97M-V": 1.85, "PBE0-D3(BJ)": 1.78, "r²SCAN-D4": 1.75, "B2GP-PLYP-D3(BJ)": 1.84, "CCSD(T)": 1.78}, {"member": "e⁻ + LaPhCl2 → LaPhCl + Cl⁻ (X = Ph)", "note": "LaPhCl2 has 1 further La–C contact at a bonding distance (2.85 Å) and 1 further La–H contact at a bonding distance (2.55 Å). LaPhCl has 1 further La–C contact at a bonding distance (2.91 Å) and 1 further La–H contact at a bonding distance (2.65 Å).", "ωB97M-V": 1.83, "PBE0-D3(BJ)": 1.76, "r²SCAN-D4": 1.73, "B2GP-PLYP-D3(BJ)": 1.82, "CCSD(T)": 1.75}, {"member": "e⁻ + La(SiH3)Cl2 → La(SiH3)Cl + Cl⁻ (X = SiH3, silyl)", "ωB97M-V": 1.8, "PBE0-D3(BJ)": 1.72, "r²SCAN-D4": 1.69, "B2GP-PLYP-D3(BJ)": 1.71, "CCSD(T)": 1.76}, {"member": "e⁻ + La(SiMe3)Cl2 → La(SiMe3)Cl + Cl⁻ (X = SiMe3, trimethylsilyl)", "note": "La(SiMe3)Cl2 has 1 further La–C contact at a bonding distance (2.73 Å) and 2 further La–H contacts at a bonding distance (2.71 Å). La(SiMe3)Cl has 1 further La–C contact at a bonding distance (2.83 Å).", "ωB97M-V": 1.96, "PBE0-D3(BJ)": 1.87, "r²SCAN-D4": 1.81, "B2GP-PLYP-D3(BJ)": 1.95, "CCSD(T)": 1.87}, {"member": "e⁻ + LaFCl2 → LaFCl + Cl⁻ (X = F)", "ωB97M-V": 1.82, "PBE0-D3(BJ)": 1.74, "r²SCAN-D4": 1.71, "B2GP-PLYP-D3(BJ)": 1.77, "CCSD(T)": 1.76}, {"member": "e⁻ + LaCl3 → LaCl2 + Cl⁻ (X = Cl)", "ωB97M-V": 1.81, "PBE0-D3(BJ)": 1.71, "r²SCAN-D4": 1.69, "B2GP-PLYP-D3(BJ)": 1.72, "CCSD(T)": 1.75}, {"member": "e⁻ + LaCl2Br → LaClBr + Cl⁻ (X = Br)", "ωB97M-V": 1.83, "PBE0-D3(BJ)": 1.73, "r²SCAN-D4": 1.71, "B2GP-PLYP-D3(BJ)": 1.72, "CCSD(T)": 1.77}, {"member": "e⁻ + LaCl2I → LaClI + Cl⁻ (X = I)", "ωB97M-V": 1.8, "PBE0-D3(BJ)": 1.7, "r²SCAN-D4": 1.68, "B2GP-PLYP-D3(BJ)": 1.66, "CCSD(T)": 1.75}, {"member": "e⁻ + LaCl2(NCO) → LaCl(NCO) + Cl⁻ (X = NCO, isocyanato)", "ωB97M-V": 1.82, "PBE0-D3(BJ)": 1.73, "r²SCAN-D4": 1.7, "B2GP-PLYP-D3(BJ)": 1.76, "CCSD(T)": 1.77}, {"member": "e⁻ + LaCl2(NHMe) → LaCl(NHMe) + Cl⁻ (X = NHMe, methylamido)", "ωB97M-V": 1.92, "PBE0-D3(BJ)": 1.82, "r²SCAN-D4": 1.8, "B2GP-PLYP-D3(BJ)": 1.85, "CCSD(T)": 1.83}, {"member": "e⁻ + LaCl2(NHtBu) → LaCl(NHtBu) + Cl⁻ (X = NHtBu, tert-butylamido)", "note": "LaCl2(NHtBu) has 1 further La–C contact at a bonding distance (3.23 Å). LaCl(NHtBu) has 1 further La–C contact at a bonding distance (3.02 Å).", "ωB97M-V": 1.85, "PBE0-D3(BJ)": 1.75, "r²SCAN-D4": 1.71, "B2GP-PLYP-D3(BJ)": 1.82, "CCSD(T)": 1.76}, {"member": "e⁻ + LaCl2(NMe2) → LaCl(NMe2) + Cl⁻ (X = NMe2, dimethylamido)", "ωB97M-V": 1.87, "PBE0-D3(BJ)": 1.78, "r²SCAN-D4": 1.75, "B2GP-PLYP-D3(BJ)": 1.85, "CCSD(T)": 1.78}, {"member": "e⁻ + LaCl2(NEtMe) → LaCl(NEtMe) + Cl⁻ (X = NEtMe, ethylmethylamido)", "note": "LaCl(NEtMe) has 1 further La–C contact at a bonding distance (3.04 Å).", "ωB97M-V": 1.94, "PBE0-D3(BJ)": 1.84, "r²SCAN-D4": 1.79, "B2GP-PLYP-D3(BJ)": 1.9, "CCSD(T)": 1.85}, {"member": "e⁻ + LaCl2(NEt2) → LaCl(NEt2) + Cl⁻ (X = NEt2, diethylamido)", "note": "LaCl(NEt2) has 1 further La–C contact at a bonding distance (3.00 Å).", "ωB97M-V": 1.85, "PBE0-D3(BJ)": 1.76, "r²SCAN-D4": 1.71, "B2GP-PLYP-D3(BJ)": 1.82, "CCSD(T)": 1.77}, {"member": "e⁻ + LaCl2(NiPr2) → LaCl(NiPr2) + Cl⁻ (X = NiPr2, diisopropylamido)", "note": "LaCl2(NiPr2) has 2 further La–C contacts at a bonding distance (3.07 Å). LaCl(NiPr2) has 1 further La–C contact at a bonding distance (2.98 Å).", "ωB97M-V": 1.88, "PBE0-D3(BJ)": 1.77, "r²SCAN-D4": 1.71, "B2GP-PLYP-D3(BJ)": 1.86}, {"member": "e⁻ + LaCl2(OMe) → LaCl(OMe) + Cl⁻ (X = OMe, methoxo)", "ωB97M-V": 1.82, "PBE0-D3(BJ)": 1.71, "r²SCAN-D4": 1.7, "B2GP-PLYP-D3(BJ)": 1.75, "CCSD(T)": 1.75}, {"member": "e⁻ + LaCl2(OEt) → LaCl(OEt) + Cl⁻ (X = OEt, ethoxo)", "ωB97M-V": 1.81, "PBE0-D3(BJ)": 1.69, "r²SCAN-D4": 1.68, "B2GP-PLYP-D3(BJ)": 1.73, "CCSD(T)": 1.74}, {"member": "e⁻ + LaCl2(OiPr) → LaCl(OiPr) + Cl⁻ (X = OiPr, isopropoxo)", "ωB97M-V": 1.79, "PBE0-D3(BJ)": 1.68, "r²SCAN-D4": 1.67, "B2GP-PLYP-D3(BJ)": 1.72, "CCSD(T)": 1.72}, {"member": "e⁻ + LaCl2(OtBu) → LaCl(OtBu) + Cl⁻ (X = OtBu, tert-butoxo)", "ωB97M-V": 1.81, "PBE0-D3(BJ)": 1.69, "r²SCAN-D4": 1.68, "B2GP-PLYP-D3(BJ)": 1.73, "CCSD(T)": 1.73}, {"member": "e⁻ + LaCl2(OSiMe3) → LaCl(OSiMe3) + Cl⁻ (X = OSiMe3, trimethylsiloxo)", "ωB97M-V": 1.79, "PBE0-D3(BJ)": 1.68, "r²SCAN-D4": 1.66, "B2GP-PLYP-D3(BJ)": 1.71, "CCSD(T)": 1.72}, {"member": "e⁻ + LaCl2(SH) → LaCl(SH) + Cl⁻ (X = SH, sulfanyl)", "ωB97M-V": 1.85, "PBE0-D3(BJ)": 1.74, "r²SCAN-D4": 1.73, "B2GP-PLYP-D3(BJ)": 1.75, "CCSD(T)": 1.78}, {"member": "e⁻ + LaCl2(SMe) → LaCl(SMe) + Cl⁻ (X = SMe, methanethiolato)", "note": "LaCl2(SMe) has 1 further La–H contact at a bonding distance (2.73 Å).", "ωB97M-V": 1.88, "PBE0-D3(BJ)": 1.75, "r²SCAN-D4": 1.74, "B2GP-PLYP-D3(BJ)": 1.76, "CCSD(T)": 1.79}], "agreement": {"margin": 0.05, "all methods": {"on_each_member's_sign": {"agree": 26, "disagree": 0}, "on_each_pair's_order": {"agree": 66, "disagree": 0, "too_close_to_tell": 259}}, "PBE0-D3(BJ) against ωB97M-V": {"on_each_member's_sign": {"agree": 26, "disagree": 0}, "on_each_pair's_order": {"agree": 112, "disagree": 0, "too_close_to_tell": 213}, "mean_difference": -0.0985, "mean_absolute_difference_as_percent_of_the_mean_size": 5.3, "mean_absolute_difference_in_changes_between_members_as_percent_of_their_mean_size": 32.2}, "r²SCAN-D4 against ωB97M-V": {"on_each_member's_sign": {"agree": 26, "disagree": 0}, "on_each_pair's_order": {"agree": 94, "disagree": 0, "too_close_to_tell": 231}, "mean_difference": -0.126, "mean_absolute_difference_as_percent_of_the_mean_size": 6.8, "mean_absolute_difference_in_changes_between_members_as_percent_of_their_mean_size": 34.0}, "B2GP-PLYP-D3(BJ) against ωB97M-V": {"on_each_member's_sign": {"agree": 26, "disagree": 0}, "on_each_pair's_order": {"agree": 106, "disagree": 0, "too_close_to_tell": 219}, "mean_difference": -0.0592, "mean_absolute_difference_as_percent_of_the_mean_size": 3.2, "mean_absolute_difference_in_changes_between_members_as_percent_of_their_mean_size": 83.5}, "CCSD(T) against ωB97M-V": {"on_each_member's_sign": {"agree": 25, "disagree": 0}, "on_each_pair's_order": {"agree": 78, "disagree": 0, "too_close_to_tell": 222}, "mean_difference": -0.0728, "mean_absolute_difference_as_percent_of_the_mean_size": 3.9, "mean_absolute_difference_in_changes_between_members_as_percent_of_their_mean_size": 32.4}}}, {"quantity": "the threshold at 0 K of dissociative ionisation, in eV", "methods_and_checks": ["A threshold is the least energy that an electron has to bring for the parts at rest, with no barrier or resonance calculated, and a negative one means that the step gives out energy. Single points in PySCF, in a triple-zeta basis with diffuse functions (quadruple zeta for CCSD(T)), on ωB97X-D3(BJ) structures, with a shared spin–orbit shift and, unless the value is vertical, zero-point energy. A member may never have been made. Each ion has the lowest form that any start reached. Other isomers weren't searched for, and may lie lower. The check that follows covers only the members that are marked as within it. On 16 measured thresholds of dissociative ionisation (of halomethanes, three hydrides and three carbonyls), ωB97M-V is off by a mean of 0.25 eV (2.1%), which passes the limit of 3% that was set beforehand, as do its trends."], "members": [{"member": "e⁻ + LaHCl2 → LaHCl⁺ + Cl + 2 e⁻ (X = H)", "ωB97M-V": 11.12, "PBE0-D3(BJ)": 11.06, "r²SCAN-D4": 11.1, "B2GP-PLYP-D3(BJ)": 11.09, "CCSD(T)": 11.06}, {"member": "e⁻ + LaMeCl2 → LaMeCl⁺ + Cl + 2 e⁻ (X = Me)", "ωB97M-V": 10.9, "PBE0-D3(BJ)": 10.82, "r²SCAN-D4": 10.85, "B2GP-PLYP-D3(BJ)": 10.86, "CCSD(T)": 10.86}, {"member": "e⁻ + LaEtCl2 → LaEtCl⁺ + Cl + 2 e⁻ (X = Et)", "note": "LaEtCl2 has 1 further La–C contact at a bonding distance (2.87 Å) and 1 further La–H contact at a bonding distance (2.43 Å).", "ωB97M-V": 10.65, "PBE0-D3(BJ)": 10.58, "r²SCAN-D4": 10.59, "B2GP-PLYP-D3(BJ)": 10.66, "CCSD(T)": 10.61}, {"member": "e⁻ + La(tBu)Cl2 → La(tBu)Cl⁺ + Cl + 2 e⁻ (X = tBu, tert-butyl)", "note": "La(tBu)Cl2 has 2 further La–C contacts at a bonding distance (2.92, 2.93 Å) and 2 further La–H contacts at a bonding distance (2.64 Å).", "ωB97M-V": 10.46, "PBE0-D3(BJ)": 10.37, "r²SCAN-D4": 10.42, "B2GP-PLYP-D3(BJ)": 10.46, "CCSD(T)": 10.43}, {"member": "e⁻ + La(vinyl)Cl2 → La(vinyl)Cl⁺ + Cl + 2 e⁻ (X = vinyl, vinyl)", "note": "La(vinyl)Cl2 has 1 further La–C contact at a bonding distance (2.80 Å) and 1 further La–H contact at a bonding distance (2.48 Å).", "ωB97M-V": 10.74, "PBE0-D3(BJ)": 10.66, "r²SCAN-D4": 10.68, "B2GP-PLYP-D3(BJ)": 10.75, "CCSD(T)": 10.7}, {"member": "e⁻ + LaPhCl2 → LaPhCl⁺ + Cl + 2 e⁻ (X = Ph)", "note": "LaPhCl2 has 1 further La–C contact at a bonding distance (2.85 Å) and 1 further La–H contact at a bonding distance (2.55 Å).", "ωB97M-V": 10.63, "PBE0-D3(BJ)": 10.53, "r²SCAN-D4": 10.56, "B2GP-PLYP-D3(BJ)": 10.62, "CCSD(T)": 10.58}, {"member": "e⁻ + La(SiH3)Cl2 → La(SiH3)Cl⁺ + Cl + 2 e⁻ (X = SiH3, silyl)", "ωB97M-V": 11.1, "PBE0-D3(BJ)": 11.01, "r²SCAN-D4": 11.04, "B2GP-PLYP-D3(BJ)": 10.99, "CCSD(T)": 11.07}, {"member": "e⁻ + La(SiMe3)Cl2 → La(SiMe3)Cl⁺ + Cl + 2 e⁻ (X = SiMe3, trimethylsilyl)", "note": "La(SiMe3)Cl2 has 1 further La–C contact at a bonding distance (2.73 Å) and 2 further La–H contacts at a bonding distance (2.71 Å).", "ωB97M-V": 10.65, "PBE0-D3(BJ)": 10.53, "r²SCAN-D4": 10.56, "B2GP-PLYP-D3(BJ)": 10.63, "CCSD(T)": 10.61}, {"member": "e⁻ + LaFCl2 → LaFCl⁺ + Cl + 2 e⁻ (X = F)", "ωB97M-V": 11.12, "PBE0-D3(BJ)": 11.07, "r²SCAN-D4": 11.08, "B2GP-PLYP-D3(BJ)": 11.11, "CCSD(T)": 11.08}, {"member": "e⁻ + LaCl3 → LaCl2⁺ + Cl + 2 e⁻ (X = Cl)", "ωB97M-V": 11.25, "PBE0-D3(BJ)": 11.17, "r²SCAN-D4": 11.19, "B2GP-PLYP-D3(BJ)": 11.19, "CCSD(T)": 11.21}, {"member": "e⁻ + LaCl2Br → LaClBr⁺ + Cl + 2 e⁻ (X = Br)", "ωB97M-V": 11.28, "PBE0-D3(BJ)": 11.18, "r²SCAN-D4": 11.21, "B2GP-PLYP-D3(BJ)": 11.18, "CCSD(T)": 11.24}, {"member": "e⁻ + LaCl2I → LaClI⁺ + Cl + 2 e⁻ (X = I)", "ωB97M-V": 11.29, "PBE0-D3(BJ)": 11.17, "r²SCAN-D4": 11.2, "B2GP-PLYP-D3(BJ)": 11.12, "CCSD(T)": 11.23}, {"member": "e⁻ + LaCl2(NCO) → LaCl(NCO)⁺ + Cl + 2 e⁻ (X = NCO, isocyanato)", "ωB97M-V": 11.13, "PBE0-D3(BJ)": 11.05, "r²SCAN-D4": 11.06, "B2GP-PLYP-D3(BJ)": 11.09, "CCSD(T)": 11.1}, {"member": "e⁻ + LaCl2(NHMe) → LaCl(NHMe)⁺ + Cl + 2 e⁻ (X = NHMe, methylamido)", "ωB97M-V": 10.69, "PBE0-D3(BJ)": 10.6, "r²SCAN-D4": 10.61, "B2GP-PLYP-D3(BJ)": 10.65, "CCSD(T)": 10.62}, {"member": "e⁻ + LaCl2(NHtBu) → LaCl(NHtBu)⁺ + Cl + 2 e⁻ (X = NHtBu, tert-butylamido)", "note": "LaCl2(NHtBu) has 1 further La–C contact at a bonding distance (3.23 Å).", "ωB97M-V": 10.43, "PBE0-D3(BJ)": 10.34, "r²SCAN-D4": 10.37, "B2GP-PLYP-D3(BJ)": 10.41, "CCSD(T)": 10.38}, {"member": "e⁻ + LaCl2(NMe2) → LaCl(NMe2)⁺ + Cl + 2 e⁻ (X = NMe2, dimethylamido)", "ωB97M-V": 10.52, "PBE0-D3(BJ)": 10.45, "r²SCAN-D4": 10.45, "B2GP-PLYP-D3(BJ)": 10.51, "CCSD(T)": 10.46}, {"member": "e⁻ + LaCl2(NEtMe) → LaCl(NEtMe)⁺ + Cl + 2 e⁻ (X = NEtMe, ethylmethylamido)", "ωB97M-V": 10.5, "PBE0-D3(BJ)": 10.43, "r²SCAN-D4": 10.44, "B2GP-PLYP-D3(BJ)": 10.47, "CCSD(T)": 10.44}, {"member": "e⁻ + LaCl2(NEt2) → LaCl(NEt2)⁺ (rearranged) + Cl + 2 e⁻ (X = NEt2, diethylamido)", "note": "LaCl(NEt2)⁺ has 1 new La–C contact at a bonding distance (2.98 Å). So this value isn't comparable with an intact ion's.", "ωB97M-V": 10.36, "PBE0-D3(BJ)": 10.29, "r²SCAN-D4": 10.31, "B2GP-PLYP-D3(BJ)": 10.33, "CCSD(T)": 10.33}, {"member": "e⁻ + LaCl2(NiPr2) → LaCl(NiPr2)⁺ + Cl + 2 e⁻ (X = NiPr2, diisopropylamido)", "note": "LaCl2(NiPr2) has 2 further La–C contacts at a bonding distance (3.07 Å).", "ωB97M-V": 10.26, "PBE0-D3(BJ)": 10.16, "r²SCAN-D4": 10.18, "B2GP-PLYP-D3(BJ)": 10.24}, {"member": "e⁻ + LaCl2(OMe) → LaCl(OMe)⁺ + Cl + 2 e⁻ (X = OMe, methoxo)", "ωB97M-V": 10.64, "PBE0-D3(BJ)": 10.56, "r²SCAN-D4": 10.57, "B2GP-PLYP-D3(BJ)": 10.59, "CCSD(T)": 10.57}, {"member": "e⁻ + LaCl2(OEt) → LaCl(OEt)⁺ + Cl + 2 e⁻ (X = OEt, ethoxo)", "ωB97M-V": 10.58, "PBE0-D3(BJ)": 10.49, "r²SCAN-D4": 10.51, "B2GP-PLYP-D3(BJ)": 10.53, "CCSD(T)": 10.52}, {"member": "e⁻ + LaCl2(OiPr) → LaCl(OiPr)⁺ + Cl + 2 e⁻ (X = OiPr, isopropoxo)", "ωB97M-V": 10.54, "PBE0-D3(BJ)": 10.44, "r²SCAN-D4": 10.46, "B2GP-PLYP-D3(BJ)": 10.48, "CCSD(T)": 10.48}, {"member": "e⁻ + LaCl2(OtBu) → LaCl(OtBu)⁺ + Cl + 2 e⁻ (X = OtBu, tert-butoxo)", "ωB97M-V": 10.52, "PBE0-D3(BJ)": 10.42, "r²SCAN-D4": 10.44, "B2GP-PLYP-D3(BJ)": 10.45, "CCSD(T)": 10.46}, {"member": "e⁻ + LaCl2(SH) → LaCl(SH)⁺ + Cl + 2 e⁻ (X = SH, sulfanyl)", "ωB97M-V": 11.12, "PBE0-D3(BJ)": 11.01, "r²SCAN-D4": 11.04, "B2GP-PLYP-D3(BJ)": 11.01, "CCSD(T)": 11.06}, {"member": "e⁻ + LaCl2(SMe) → LaCl(SMe)⁺ + Cl + 2 e⁻ (X = SMe, methanethiolato)", "note": "LaCl2(SMe) has 1 further La–H contact at a bonding distance (2.73 Å).", "ωB97M-V": 10.94, "PBE0-D3(BJ)": 10.79, "r²SCAN-D4": 10.82, "B2GP-PLYP-D3(BJ)": 10.81, "CCSD(T)": 10.86}], "agreement": {"margin": 0.05, "all methods": {"on_each_member's_sign": {"agree": 25, "disagree": 0}, "on_each_pair's_order": {"agree": 254, "disagree": 0, "too_close_to_tell": 46}}, "PBE0-D3(BJ) against ωB97M-V": {"on_each_member's_sign": {"agree": 25, "disagree": 0}, "on_each_pair's_order": {"agree": 262, "disagree": 0, "too_close_to_tell": 38}, "mean_difference": -0.0896, "mean_absolute_difference_as_percent_of_the_mean_size": 0.8, "mean_absolute_difference_in_changes_between_members_as_percent_of_their_mean_size": 6.4}, "r²SCAN-D4 against ωB97M-V": {"on_each_member's_sign": {"agree": 25, "disagree": 0}, "on_each_pair's_order": {"agree": 261, "disagree": 0, "too_close_to_tell": 39}, "mean_difference": -0.0672, "mean_absolute_difference_as_percent_of_the_mean_size": 0.6, "mean_absolute_difference_in_changes_between_members_as_percent_of_their_mean_size": 5.9}, "B2GP-PLYP-D3(BJ) against ωB97M-V": {"on_each_member's_sign": {"agree": 25, "disagree": 0}, "on_each_pair's_order": {"agree": 257, "disagree": 0, "too_close_to_tell": 43}, "mean_difference": -0.0476, "mean_absolute_difference_as_percent_of_the_mean_size": 0.5, "mean_absolute_difference_in_changes_between_members_as_percent_of_their_mean_size": 13.7}, "CCSD(T) against ωB97M-V": {"on_each_member's_sign": {"agree": 24, "disagree": 0}, "on_each_pair's_order": {"agree": 236, "disagree": 0, "too_close_to_tell": 40}, "mean_difference": -0.05, "mean_absolute_difference_as_percent_of_the_mean_size": 0.5, "mean_absolute_difference_in_changes_between_members_as_percent_of_their_mean_size": 4.7}}}, {"quantity": "the threshold at 0 K of dissociative attachment, with the electron on what remains, in eV", "methods_and_checks": ["A threshold is the least energy that an electron has to bring for the parts at rest, with no barrier or resonance calculated, and a negative one means that the step gives out energy. Single points in PySCF, in a triple-zeta basis with diffuse functions (quadruple zeta for CCSD(T)), on ωB97X-D3(BJ) structures, with a shared spin–orbit shift and, unless the value is vertical, zero-point energy. A member may never have been made. Each ion has the lowest form that any start reached. Other isomers weren't searched for, and may lie lower. Thresholds of attachment aren't checked against measurements."], "members": [{"member": "e⁻ + LaHCl2 → LaHCl⁻ + Cl (X = H)", "note": "In the reference determinant of CCSD(T), LaHCl⁻ is a mixture of spins (⟨S²⟩ is 0.50, against 0.00 for a pure singlet), which makes CCSD(T) less sure.", "ωB97M-V": 4.38, "PBE0-D3(BJ)": 4.33, "r²SCAN-D4": 4.27, "B2GP-PLYP-D3(BJ)": 4.27, "CCSD(T)": 4.11}, {"member": "e⁻ + LaMeCl2 → LaMeCl⁻ + Cl (X = Me)", "ωB97M-V": 4.37, "PBE0-D3(BJ)": 4.32, "r²SCAN-D4": 4.31, "B2GP-PLYP-D3(BJ)": 4.22, "CCSD(T)": 4.04}, {"member": "e⁻ + LaEtCl2 → LaEtCl⁻ + Cl (X = Et)", "note": "LaEtCl2 has 1 further La–C contact at a bonding distance (2.87 Å) and 1 further La–H contact at a bonding distance (2.43 Å).", "ωB97M-V": 4.54, "PBE0-D3(BJ)": 4.52, "r²SCAN-D4": 4.49, "B2GP-PLYP-D3(BJ)": 4.46, "CCSD(T)": 4.21}, {"member": "e⁻ + La(tBu)Cl2 → La(tBu)Cl⁻ (rearranged) + Cl (X = tBu, tert-butyl)", "note": "La(tBu)Cl2 has 2 further La–C contacts at a bonding distance (2.92, 2.93 Å) and 2 further La–H contacts at a bonding distance (2.64 Å). La(tBu)Cl⁻ has 1 stretched or broken La–H bond (3.39 Å). So this value isn't comparable with an intact ion's. In the reference determinant of CCSD(T), La(tBu)Cl⁻ is a mixture of spins (⟨S²⟩ is 0.39, against 0.00 for a pure singlet), which makes CCSD(T) less sure.", "ωB97M-V": 4.56, "PBE0-D3(BJ)": 4.5, "r²SCAN-D4": 4.62, "B2GP-PLYP-D3(BJ)": 4.48, "CCSD(T)": 4.27}, {"member": "e⁻ + La(vinyl)Cl2 → La(vinyl)Cl⁻ + Cl (X = vinyl, vinyl)", "note": "La(vinyl)Cl2 has 1 further La–C contact at a bonding distance (2.80 Å) and 1 further La–H contact at a bonding distance (2.48 Å). In the reference determinant of CCSD(T), La(vinyl)Cl⁻ is a mixture of spins (⟨S²⟩ is 0.53, against 0.00 for a pure singlet), which makes CCSD(T) less sure.", "ωB97M-V": 4.49, "PBE0-D3(BJ)": 4.48, "r²SCAN-D4": 4.37, "B2GP-PLYP-D3(BJ)": 4.41, "CCSD(T)": 4.23}, {"member": "e⁻ + LaPhCl2 → LaPhCl⁻ (rearranged) + Cl (X = Ph)", "note": "LaPhCl2 has 1 further La–C contact at a bonding distance (2.85 Å) and 1 further La–H contact at a bonding distance (2.55 Å). LaPhCl⁻ has 1 stretched or broken La–H bond (3.63 Å). So this value isn't comparable with an intact ion's. In the reference determinant of CCSD(T), LaPhCl⁻ is a mixture of spins (⟨S²⟩ is 0.51, against 0.00 for a pure singlet), which makes CCSD(T) less sure.", "ωB97M-V": 4.45, "PBE0-D3(BJ)": 4.41, "r²SCAN-D4": 4.36, "B2GP-PLYP-D3(BJ)": 4.32, "CCSD(T)": 4.17}, {"member": "e⁻ + La(SiH3)Cl2 → La(SiH3)Cl⁻ + Cl (X = SiH3, silyl)", "note": "In the reference determinant of CCSD(T), La(SiH3)Cl⁻ is a mixture of spins (⟨S²⟩ is 0.59, against 0.00 for a pure singlet), which makes CCSD(T) less sure.", "ωB97M-V": 4.06, "PBE0-D3(BJ)": 3.93, "r²SCAN-D4": 3.95, "B2GP-PLYP-D3(BJ)": 3.93, "CCSD(T)": 3.83}, {"member": "e⁻ + La(SiMe3)Cl2 → La(SiMe3)Cl⁻ (rearranged) + Cl (X = SiMe3, trimethylsilyl)", "note": "La(SiMe3)Cl2 has 1 further La–C contact at a bonding distance (2.73 Å) and 2 further La–H contacts at a bonding distance (2.71 Å). La(SiMe3)Cl⁻ has 1 stretched or broken La–C bond (4.09 Å). So this value isn't comparable with an intact ion's. In the reference determinant of CCSD(T), La(SiMe3)Cl⁻ is a mixture of spins (⟨S²⟩ is 0.57, against 0.00 for a pure singlet), which makes CCSD(T) less sure.", "ωB97M-V": 4.46, "PBE0-D3(BJ)": 4.28, "r²SCAN-D4": 4.33, "B2GP-PLYP-D3(BJ)": 4.31, "CCSD(T)": 4.17}, {"member": "e⁻ + LaFCl2 → LaFCl⁻ + Cl (X = F)", "ωB97M-V": 4.3, "PBE0-D3(BJ)": 4.25, "r²SCAN-D4": 4.44, "B2GP-PLYP-D3(BJ)": 4.16, "CCSD(T)": 3.98}, {"member": "e⁻ + LaCl3 → LaCl2⁻ + Cl (X = Cl)", "ωB97M-V": 4.11, "PBE0-D3(BJ)": 4.11, "r²SCAN-D4": 4.07, "B2GP-PLYP-D3(BJ)": 3.97, "CCSD(T)": 3.81}, {"member": "e⁻ + LaCl2Br → LaClBr⁻ + Cl (X = Br)", "ωB97M-V": 4.07, "PBE0-D3(BJ)": 4.09, "r²SCAN-D4": 4.04, "B2GP-PLYP-D3(BJ)": 3.92, "CCSD(T)": 3.79}, {"member": "e⁻ + LaCl2I → LaClI⁻ + Cl (X = I)", "ωB97M-V": 3.98, "PBE0-D3(BJ)": 4.02, "r²SCAN-D4": 3.95, "B2GP-PLYP-D3(BJ)": 3.82, "CCSD(T)": 3.72}, {"member": "e⁻ + LaCl2(NCO) → LaCl(NCO)⁻ + Cl (X = NCO, isocyanato)", "ωB97M-V": 4.04, "PBE0-D3(BJ)": 4.04, "r²SCAN-D4": 4.0, "B2GP-PLYP-D3(BJ)": 3.91, "CCSD(T)": 3.73}, {"member": "e⁻ + LaCl2(NHMe) → LaCl(NHMe)⁻ + Cl (X = NHMe, methylamido)", "ωB97M-V": 4.58, "PBE0-D3(BJ)": 4.52, "r²SCAN-D4": 4.69, "B2GP-PLYP-D3(BJ)": 4.45, "CCSD(T)": 4.26}, {"member": "e⁻ + LaCl2(NHtBu) → LaCl(NHtBu)⁻ + Cl (X = NHtBu, tert-butylamido)", "note": "LaCl2(NHtBu) has 1 further La–C contact at a bonding distance (3.23 Å).", "ωB97M-V": 4.52, "PBE0-D3(BJ)": 4.47, "r²SCAN-D4": 4.45, "B2GP-PLYP-D3(BJ)": 4.42, "CCSD(T)": 4.19}, {"member": "e⁻ + LaCl2(NMe2) → LaCl(NMe2)⁻ + Cl (X = NMe2, dimethylamido)", "ωB97M-V": 4.59, "PBE0-D3(BJ)": 4.56, "r²SCAN-D4": 4.51, "B2GP-PLYP-D3(BJ)": 4.5, "CCSD(T)": 4.26}, {"member": "e⁻ + LaCl2(NEtMe) → LaCl(NEtMe)⁻ + Cl (X = NEtMe, ethylmethylamido)", "ωB97M-V": 4.6, "PBE0-D3(BJ)": 4.56, "r²SCAN-D4": 4.51, "B2GP-PLYP-D3(BJ)": 4.53, "CCSD(T)": 4.27}, {"member": "e⁻ + LaCl2(NEt2) → LaCl(NEt2)⁻ + Cl (X = NEt2, diethylamido)", "ωB97M-V": 4.57, "PBE0-D3(BJ)": 4.48, "r²SCAN-D4": 4.48, "B2GP-PLYP-D3(BJ)": 4.51, "CCSD(T)": 4.25}, {"member": "e⁻ + LaCl2(NiPr2) → LaCl(NiPr2)⁻ + Cl (X = NiPr2, diisopropylamido)", "note": "LaCl2(NiPr2) has 2 further La–C contacts at a bonding distance (3.07 Å).", "ωB97M-V": 4.68, "PBE0-D3(BJ)": 4.62, "r²SCAN-D4": 4.56, "B2GP-PLYP-D3(BJ)": 4.61}, {"member": "e⁻ + LaCl2(OMe) → LaCl(OMe)⁻ + Cl (X = OMe, methoxo)", "ωB97M-V": 4.47, "PBE0-D3(BJ)": 4.41, "r²SCAN-D4": 4.58, "B2GP-PLYP-D3(BJ)": 4.34, "CCSD(T)": 4.16}, {"member": "e⁻ + LaCl2(OEt) → LaCl(OEt)⁻ + Cl (X = OEt, ethoxo)", "ωB97M-V": 4.48, "PBE0-D3(BJ)": 4.41, "r²SCAN-D4": 4.58, "B2GP-PLYP-D3(BJ)": 4.34, "CCSD(T)": 4.16}, {"member": "e⁻ + LaCl2(OiPr) → LaCl(OiPr)⁻ + Cl (X = OiPr, isopropoxo)", "ωB97M-V": 4.45, "PBE0-D3(BJ)": 4.39, "r²SCAN-D4": 4.55, "B2GP-PLYP-D3(BJ)": 4.32, "CCSD(T)": 4.14}, {"member": "e⁻ + LaCl2(OtBu) → LaCl(OtBu)⁻ + Cl (X = OtBu, tert-butoxo)", "ωB97M-V": 4.44, "PBE0-D3(BJ)": 4.38, "r²SCAN-D4": 4.4, "B2GP-PLYP-D3(BJ)": 4.31, "CCSD(T)": 4.13}, {"member": "e⁻ + LaCl2(SH) → LaCl(SH)⁻ + Cl (X = SH, sulfanyl)", "ωB97M-V": 4.14, "PBE0-D3(BJ)": 4.06, "r²SCAN-D4": 4.11, "B2GP-PLYP-D3(BJ)": 3.99, "CCSD(T)": 3.86}, {"member": "e⁻ + LaCl2(SMe) → LaCl(SMe)⁻ + Cl (X = SMe, methanethiolato)", "note": "LaCl2(SMe) has 1 further La–H contact at a bonding distance (2.73 Å). In the reference determinant of CCSD(T), LaCl(SMe)⁻ is a mixture of spins (⟨S²⟩ is 0.47, against 0.00 for a pure singlet), which makes CCSD(T) less sure.", "ωB97M-V": 4.36, "PBE0-D3(BJ)": 4.32, "r²SCAN-D4": 4.28, "B2GP-PLYP-D3(BJ)": 4.19, "CCSD(T)": 4.08}], "agreement": {"margin": 0.05, "all methods": {"on_each_member's_sign": {"agree": 25, "disagree": 0}, "on_each_pair's_order": {"agree": 189, "disagree": 30, "too_close_to_tell": 81}}, "PBE0-D3(BJ) against ωB97M-V": {"on_each_member's_sign": {"agree": 25, "disagree": 0}, "on_each_pair's_order": {"agree": 234, "disagree": 1, "too_close_to_tell": 65}, "mean_difference": -0.0492, "mean_absolute_difference_as_percent_of_the_mean_size": 1.2, "mean_absolute_difference_in_changes_between_members_as_percent_of_their_mean_size": 20.8}, "r²SCAN-D4 against ωB97M-V": {"on_each_member's_sign": {"agree": 25, "disagree": 0}, "on_each_pair's_order": {"agree": 210, "disagree": 19, "too_close_to_tell": 71}, "mean_difference": -0.0316, "mean_absolute_difference_as_percent_of_the_mean_size": 1.9, "mean_absolute_difference_in_changes_between_members_as_percent_of_their_mean_size": 40.3}, "B2GP-PLYP-D3(BJ) against ωB97M-V": {"on_each_member's_sign": {"agree": 25, "disagree": 0}, "on_each_pair's_order": {"agree": 242, "disagree": 0, "too_close_to_tell": 58}, "mean_difference": -0.12, "mean_absolute_difference_as_percent_of_the_mean_size": 2.7, "mean_absolute_difference_in_changes_between_members_as_percent_of_their_mean_size": 15.8}, "CCSD(T) against ωB97M-V": {"on_each_member's_sign": {"agree": 24, "disagree": 0}, "on_each_pair's_order": {"agree": 206, "disagree": 0, "too_close_to_tell": 70}, "mean_difference": -0.3, "mean_absolute_difference_as_percent_of_the_mean_size": 6.8, "mean_absolute_difference_in_changes_between_members_as_percent_of_their_mean_size": 14.0}}}]}